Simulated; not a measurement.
{"formula": "DyCoC", "space_group": "P4_2/mmc", "property": "surface energy and work function", "of": {"face": "(1 0 1)", "termination": "half a plane of Co, with Dy at 0.80 Å beneath it as cut"}, "method": {"name": "r²SCAN on a slab", "program": "our DFT code", "known_error": "In our r²SCAN tests on four faces of Fe and Ni, work functions were 0.25 to 1.0 eV too low, and Fe's mean surface energy matched measurement; other magnets' are untested."}, "notes": ["The slab was started in the crystal's magnetic order, and no other was tried at the face.", "The surface stress is rough: in our test on one face of a metal, it went from 0.8 to 1.9 N/m with the mesh and the thickness.", "The moments are sizes, for each element's outermost atoms, however deep those lie. Each is within a sphere whose radius is about 0.4 of its atom's shortest bond, so a change in that bond at the face changes the value by that alone.", "The cut leaves half of one plane on each side, and a face that ends in a whole plane can have very different values.", "The slab is bare and stoichiometric. A learned potential (PET-OMat) chose its cut and starting positions, from which r²SCAN relaxed it. A reconstruction may have been missed, and no other thickness was tried.", "The remaining notes are on the crystal's structure and ground state.", "Dy is calculated as trivalent, with its 4f electrons held in the core, so their moment and levels are left out. Its PAW file is pslibrary's, regenerated with an added f projector that was set by agreement with VASP.", "r²SCAN can give a metal moments that are too large, or that the real one lacks, and can choose the wrong order."], "caution": "Some of these results are doubtful; see the notes after them.", "structure": {"cell": {"a": 3.626, "c": 6.91}, "sites": [["Dy", "2e", 0, 0, 0.25], ["Co", "2b", 0.5, 0.5, 0], ["C", "2c", 0, 0.5, 0]], "relaxed_in": "r²SCAN", "starting_structure": "a calculated one from the Materials Project", "slab": {"atoms": 96, "thickness_A": 12.8, "surface_cell": {"a": 8.61, "b": 13.39, "gamma": 79.3}}}, "values": {"surface_energy_J_per_m2": 1.88, "work_function_eV": 2.99, "tensile_surface_stress_averaged_over_directions_N_per_m": 2.0, "outer_atoms_move_out_from_slab_middle_A": {"Co": -0.58}, "moment_within_spheres_of_topmost_atoms_μB": {"Co": 1.62}, "their_moment_within_spheres_in_the_crystal_μB": {"Co": 1.33}}, "ground_state": {"method": "r²SCAN", "program": "our DFT code", "energy_above_hull_meV_per_atom": 0, "magnetic_order_without_4f_moments": "antiferromagnetic"}, "notes_on_the_results": {"notes": ["Relaxing moves Co atoms by up to 1.2 Å, so the values are of a face that has rearranged, and may no longer end as it was cut.", "The cut breaks 28.3 Dy–Co (3.09 Å), 10.6 Dy–Dy (3.46 to 3.63 Å), 7.1 Dy–C (2.50 Å) and 3.5 Co–C (1.81 Å) bonds per nm², for the two new faces together.", "Another cut of this face gives 1.95 J/m², as the mean of its two sides."]}, "run_times": {"this_property": ["The learned potential PET-OMat, first guess at the structure, which DFT may not use (24 atoms): 9 s on 4 vCPUs (AMD EPYC).", "The learned potential PET-OMat, screening and relaxations of candidate slabs, 4 runs: from 61 s (at most 96 atoms, 1 face) to 4.9 min (at most 96 atoms, 7 faces) on 16 vCPUs, summing to 10 min.", "Our DFT code, r²SCAN relaxation in a fixed cell, 5 runs (spin-polarised, cell with vacuum): from 2.9 min (48 atoms, 25 k-points, 6 steps) to 14 min (96 atoms, 15 k-points, 9 steps) on 16 vCPUs (Intel Xeon), summing to 31 min.", "Our DFT code, r²SCAN single point, 9 runs (spin-polarised): from 2.5 min (24 atoms, 704 k-points) to 22 min (96 atoms, 35 k-points, cell with vacuum) on 16 vCPUs, summing to 81 min.", "Together these used 33 vCPU-hours.", "These runs were for 5 cuts of its faces together."]}}